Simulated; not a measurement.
{"formula": "As2Se3", "space_group": "C2/m", "property": "lattice thermal conductivity", "of": {"temperature_K": 300}, "method": {"name": "the phonons' Boltzmann equation with three-phonon, four-phonon and isotope scattering, and wave-like tunnelling between branches, on forces from r²SCAN+rVV10", "program": "The DFT code, phono3py 4.13 and FourPhonon 1.3, with our own scripts for the force constants", "known_error": "In our test of r²SCAN+rVV10 near 300 K on 14 crystals of layers or chains, and none of molecules, it was typically a factor of 1.4 from the measured value, and mostly too high."}, "notes": ["The conductivity is a mean over directions, for the perfect lattice as it is at 0 K, whether or not that survives to this temperature.", "The force constants were fitted to the forces in 142 randomly displaced supercells, with Born charges found by perturbation theory with r²SCAN.", "The strongest bonds set the cubic forces' share, which says little of a loosely held atom.", "The carriers' medians are weighted by the heat that each mode carries, and that of the free path needn't be the product of the other two. These medians follow whichever modes still carry the heat, so more scattering can raise them.", "The carriers' speed along a direction is only its part that way, and the figures that name no direction are of the mean.", "Branches are counted from the lowest at each wavevector.", "The phonons' mesh has 1,050 wavevectors, and a listed mode's share of the heat is that of all its equivalent wavevectors together. The modes nearest Γ also stand for the longer waves that the mesh misses, so their shares, and those of the lowest frequencies, depend on the mesh.", "Tunnelling between branches is in the conductivity, and is left out of the shares of the heat and of the medians. Tunnelling isn't calculated again for any figure in grains, with one isotope or without four-phonon scattering.", "The grains' walls are taken to scatter every phonon.", "Wavevectors q are in the reciprocal axes of the conventional cell.", "The remaining notes are on the crystal's structure and ground state.", "The measured crystal that matches it was made under high pressure, and may be only metastable at normal pressure.", "A real form can lie above another if it is made at high pressure or temperature. DFT can also misrank two forms, as r²SCAN puts rutile above anatase, and hcp Co above bcc."], "caution": "Some of these results are doubtful; see the notes after them.", "structure": {"cell": {"a": 13.679, "b": 3.734, "c": 9.503, "beta": 94.74}, "sites": [["As", "4i", 0.1154, 0, 0.4328], ["As", "4i", 0.2955, 0, 0.8623], ["Se", "4i", 0.1309, 0, 0.9661], ["Se", "4i", 0.2728, 0, 0.3346], ["Se", "4i", 0.4665, 0, 0.7111]], "relaxed_in": "r²SCAN+rVV10", "starting_structure": "a measured one from the Crystallography Open Database"}, "values": {"conductivity_W_per_m_K": 1.3, "conductivity_by_axis_W_per_m_K": {"a": 0.65, "b": 2.4, "c": 0.99}, "principal_conductivities_W_per_m_K": [0.61, 1.0, 2.4], "isotopically_pure_conductivity_W_per_m_K": 1.3, "conductivity_in_100_nm_grains_W_per_m_K": 1.1, "lattice_thermal_diffusivity_mm2_per_s": 0.81, "isochoric_heat_capacity_MJ_per_m3_K": 1.65, "heat_carriers": {"median_free_path_nm": 12, "median_speed_km_per_s": 1.7, "median_lifetime_ps": 6.9, "percent_of_heat_capacity_that_carries_half_the_heat": 1.4}, "heat_carriers_along_the_best_direction": {"median_speed_km_per_s": 1.5, "median_lifetime_ps": 4.4, "percent_of_heat_capacity_that_carries_half_the_heat": 1.7}, "heat_carriers_along_the_worst_direction": {"median_speed_km_per_s": 1.3, "median_lifetime_ps": 20, "percent_of_heat_capacity_that_carries_half_the_heat": 0.12}, "frequency_below_which_heat_is_carried_cm-1": {"50%": 34, "90%": 101}, "percent_of_heat_by_frequency_cm-1": {"0 to 20": 23, "20 to 40": 33, "40 to 60": 19, "60 to 80": 11, "80 to 100": 4, "100 to 120": 3, "120 to 140": 2, "140 to 160": 1, "over 160": 5}, "percent_of_heat_by_branch": {"1": 23, "2": 21, "3": 23, "4": 4, "5": 6, "6": 3, "7 to 30": 20}, "modes_that_carry_the_most_heat": [{"branch": 3, "at": "q = (1/5, 1/15, 0)", "equivalent_wavevectors": 4, "frequency_cm-1": 27, "speed_km_per_s": 3.9, "lifetime_ps": 19, "percent_of_heat": 2.7}, {"branch": 3, "at": "q = (1/5, 0, 0)", "equivalent_wavevectors": 2, "frequency_cm-1": 13, "speed_km_per_s": 2.7, "lifetime_ps": 74, "percent_of_heat": 2.6}, {"branch": 3, "at": "q = (0, 1/15, 0)", "equivalent_wavevectors": 2, "frequency_cm-1": 25, "speed_km_per_s": 4.1, "lifetime_ps": 24, "percent_of_heat": 2.6}, {"branch": 1, "at": "q = (1/5, 0, 0)", "equivalent_wavevectors": 2, "frequency_cm-1": 7, "speed_km_per_s": 1.7, "lifetime_ps": 130, "percent_of_heat": 1.7}, {"branch": 1, "at": "q = (1/5, 1/15, 0)", "equivalent_wavevectors": 4, "frequency_cm-1": 14, "speed_km_per_s": 2.0, "lifetime_ps": 38, "percent_of_heat": 1.5}, {"branch": 3, "at": "q = (0, 1/15, 1/7)", "equivalent_wavevectors": 4, "frequency_cm-1": 32, "speed_km_per_s": 3.9, "lifetime_ps": 9.3, "percent_of_heat": 1.4}, {"branch": 3, "at": "q = (1/5, 1/15, −1/7)", "equivalent_wavevectors": 4, "frequency_cm-1": 31, "speed_km_per_s": 3.6, "lifetime_ps": 10, "percent_of_heat": 1.2}, {"branch": 1, "at": "q = (0, 1/15, 0)", "equivalent_wavevectors": 2, "frequency_cm-1": 8, "speed_km_per_s": 1.5, "lifetime_ps": 78, "percent_of_heat": 1.1}], "heat_capacity_weighted_anharmonic_linewidth_percent_of_frequency": 4.9, "cubic_forces_at_classical_thermal_displacements_percent_of_harmonic": 18, "four_phonon_percent_of_heat_carrying_phonons_scattering": 11, "tunnelling_percent_of_conductivity": 16}, "measured": ["Measured on As2Se3 (amorphous): thermal conductivity 0.205 W/(m K).", "Measured on As2Se3 (phase not stated): thermal conductivity 1.4 W/(m K) (polycrystal, 300 K, approximate value).", "Measured on As2Se3 (phase not stated): thermal conductivity 1.4 W/(m K) (298 K).", "Measured on As2Se3 (amorphous): thermal conductivity 0.24 W/(m K)."], "ground_state": {"method": "r²SCAN+rVV10", "program": "dft", "energy_above_hull_meV_per_atom": 14, "magnetic_order": "none"}, "notes_on_the_results": {"notes": ["The direction of the lowest principal value lies 14° from the normal to b and c.", "Across weak bonds the value is the least sure: in three layered crystals, other random supercells moved it by 11 to 24%, and the ratio of the best direction to the worst by up to 37%. The middle principal value, 1.01, may be too high, since 21% of it is tunnelling between modes, which this method overestimates across weakly bound chains or molecules.", "The conductivity would be 12% higher without four-phonon scattering, and 2% lower in the relaxation-time approximation.", "Our own correction for the longest sound waves, which phono3py's mesh samples poorly, gives 9% of the conductivity.", "At 300 K its phonons are strongly damped. Heat then also shifts their frequencies, which is left out, and can change the value by a third or more.", "A separate calculation of its harmonic spectrum, by frozen waves, found no imaginary mode at its own wavevectors.", "The remaining notes are on the crystal's structure and ground state.", "The crystal lies 14 meV per atom above another structure of this formula, a measured one (COD 9011471) in space group P2_1/c, whose strongest bonds, judged by their lengths, form layers.", "At its size, the gap in r²SCAN+rVV10 is typically 20 to 40% too narrow, by our tests, and can be under half the real one."]}, "run_times": {"this_property": ["Drawing of randomly displaced supercells: 2 s on 4 vCPUs (Intel Xeon).", "r²SCAN+rVV10 single point, 128 runs: from 8 s (40 atoms, 5 k-points) to 51 s (50 atoms, 24 k-points) on 16 vCPUs, summing to 34 min.", "r²SCAN+rVV10 single point, 18 runs (30 atoms, 2×2×2 k-mesh): 16 to 24 s each on 4 vCPUs (AMD EPYC), summing to 5.8 min.", "r²SCAN DFPT permittivity and Born charges with their ground state (10 atoms, 108 k-points, 450-point k-mesh for the density and further k-points of its own for the field's response): 2.3 min on 16 vCPUs (AMD EPYC).", "phono3py and FourPhonon, phonon Boltzmann transport with three-phonon scattering and randomly sampled four-phonon processes, after a fit of force constants to given forces (10 atoms, 1,050 three-phonon q-points): 5.0 min on 16 vCPUs (Intel Xeon).", "Together these used 11 vCPU-hours."]}}